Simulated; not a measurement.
{"formula": "BeGaVO4", "space_group": "Cmcm", "property": "magnetic ground state among collinear orders", "method": {"name": "r²SCAN+U (U = 1 eV on V)", "program": "dft", "known_error": "On oxides and halides with a U in our tests, it told rightly whether a magnet has a net moment or is an antiferromagnet in 158 of 184, missed measured ordered moments by 0.3 μB on average, and gave an order to 10 of 11 that really have none. Its competing phases and elements may have used any of our builds. Put on one zero, their energies agreed within 0.13 meV per atom in nine of ten, but about one magnetic run in fifty ended in another state."}, "notes": ["The moments are spins alone, and a site's is that within a sphere whose radius is about 0.4 of its atom's shortest bond.", "In our tests on oxides, the gap in r²SCAN with a U missed measured ones by 0.5 eV on average, and was about as often too wide as too narrow."], "caution": "Some of these results are doubtful; see the notes after them.", "structure": {"cell": {"a": 5.515, "b": 8.251, "c": 5.801}, "sites": [["Be", "4c", 0, 0.346, 0.25], ["Ga", "4c", 0, 0.6536, 0.25], ["V", "4a", 0, 0, 0], ["O", "8f", 0, 0.2368, 0.0228], ["O", "8g", 0.2332, 0.4846, 0.25]], "relaxed_in": "r²SCAN+U (U = 1 eV on V)", "starting_structure": "a calculated one from the Alexandria database"}, "values": {"magnetic_order": "antiferromagnetic", "kind_of_order_is_decided_in_this_method": true, "net_moment_μB_per_formula_unit": 0.0, "site_moments_μB": {"V": [1.5, -1.5]}, "list_of_orders": [{"order": "the ground state's order (spins opposed in all of the V–V pairs at 2.93 Å and half at 4.94 Å)", "energy_meV_per_magnetic_atom": -94}, {"order": "spins opposed in all of the V–V pairs at 2.93 Å and all at 4.94 Å", "energy_meV_per_magnetic_atom": -93}, {"order": "spins opposed in all of the V–V pairs at 2.93 Å and none at 4.94 Å", "energy_meV_per_magnetic_atom": -91}, {"order": "spins opposed in half of the V–V pairs at 2.93 Å and half at 4.94 Å", "energy_meV_per_magnetic_atom": -49}, {"order": "parallel spins", "energy_meV_per_magnetic_atom": 0}]}, "ground_state": {"method": "r²SCAN+U", "program": "dft", "energy_above_hull_meV_per_atom": 60}, "notes_on_the_results": {"notes": ["By their coarse meshes of k-points, the list's energies can be several meV off.", "Spins are opposed in all of the V–V pairs at 2.90 Å. The spins form alternating (112) layers, 2.5 Å apart.", "This is the lowest state found from ten collinear starts. The list's distances and energies, per V, are from rougher runs with fewer k-points, on the structure relaxed from parallel spins. With the two compared states relaxed and with the full k-points, this state lies 103 meV per V below parallel spins. The list leaves out further states, from −48 up.", "The electrons with a U may settle in several states, and this is the lowest that a search found in this cell."]}}